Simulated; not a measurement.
{"formula": "Ba3Si2", "space_group": "Cmmm", "property": "orbital make-up of the electronic states", "method": {"name": "r²SCAN, with Löwdin's projections of the states", "program": "our DFT code", "known_error": "In our tests on 61 crystals, our DFT code and VASP agreed within 0.05 eV on a centre and 1 point on a share nine times in ten, but another choice of orbitals often changes a share by 10 to 60% of itself, and typically moves a centre by 0.1 eV, or by 0.3 for an early metal's d and 0.7 for a metal's p."}, "notes": ["Our DFT code projects the states on free atoms' orbitals, made orthogonal by Löwdin's method, and our own script averages over energy, so counts and shares are approximate."], "caution": "The crystal's structure or ground state is in some doubt; see the notes after the results.", "structure": {"cell": {"a": 4.202, "b": 17.428, "c": 5.115}, "sites": [["Ba", "2a", 0, 0, 0], ["Ba", "4j", 0, 0.3445, 0.5], ["Si", "4i", 0, 0.2096, 0]], "relaxed_in": "r²SCAN", "starting_structure": "a calculated one from the Alexandria database"}, "values": {"filled_shells": null, "shares_at_the_fermi_level_percent": null}, "ground_state": {"method": "r²SCAN", "program": "our DFT code", "energy_above_hull_meV_per_atom": 113, "magnetic_order": "antiferromagnetic"}, "notes_on_the_results": {"notes": ["A run for this analysis departs from the ground state's: a moment differs by 0.17 μB. So one of the two isn't converged, or they are in different states. For that reason its figures, which follow, don't count as the crystal's values. Filled states per atom, of the shells that this analysis covers, with their centre, and in brackets their mean energies around the 10% and the 90% mark: Ba 5p, 6.0 electrons at −14.20 eV (−14.76 to −13.74); Si 3p, 3.6 electrons at −2.17 eV (−6.47 to −0.61). Energies are from the Fermi level, and states are counted down to −17 eV. A shell may have gaps between its marks, and a little weight in a distant band can pull either one far out.", "A run for this analysis departs from the ground state's: a moment differs by 0.17 μB. So one of the two isn't converged, or they are in different states. For that reason its figures, which follow, don't count as the crystal's values. States at the Fermi level, per eV and per atom of each element: Ba 5d 0.402 and Si 3p 0.124. So the states there are 71% Ba 5d, 15% Si 3p and 14% in other orbitals. The d shell of Ba is wide enough to take in part of its neighbours' states, so its share can be too high. All the states, of both spins, per eV and atom: 0.338 at the Fermi level. Below it they average 0.762 over 0.3 eV and 0.698 over 1.5 eV, and above it 0.647 and 0.969. Within 1.5 eV of the Fermi level, and averaged over about 0.1 eV, that density is highest (1.36) at +1.10 eV. It is lowest (0.34) at the Fermi level.", "The remaining notes are on the crystal's structure and ground state.", "The crystal lies 113 meV per atom above another structure of this formula, one built by analogy with a form of Ba₃Sn₂, in space group P4_32_12.", "Only some starts reach its moments, and DFT often gives such a metal moments that the real one lacks, so this one's may not be real."]}, "run_times": {"this_property": ["Our DFT code, r²SCAN single point with density of states, 8 runs (10 atoms, 1,792-point k-mesh for the density of states, spin-polarised): from 3.3 min (324 k-points) to 8.7 min (1,014 k-points) on 16 vCPUs (Intel Xeon), summing to 45 min.", "Of these, the runs added for the analysis of the shells (methods run: r²SCAN) used 5.9 vCPU-hours.", "Of these, the runs added for the analysis of the Fermi level (methods run: r²SCAN) used 6.1 vCPU-hours.", "A calculation may also rest on runs that weren't added for it."]}}